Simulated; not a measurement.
{"formula": "AgMgMnCl6", "space_group": "P-31c", "property": "orbital make-up of the electronic states", "method": {"name": "r²SCAN+U (U = 1.7 eV on Mn), with Löwdin's projections of the states", "program": "our DFT code", "known_error": "In our tests on eleven compounds of Cr to Ni, VASP's U, which acts on other orbitals than our DFT code's, gave the d states 1 to 9 points more of the valence edge, in one made the lowest empty state another band's, and moved the d states' centre up by up to 0.4 eV and the anion's p down by up to 0.6 in the five where those were compared, while another choice of orbitals often changes a share by 10 to 60% of itself."}, "notes": ["Our DFT code projects the states on free atoms' orbitals, made orthogonal by Löwdin's method, and our own script averages over energy, so counts and shares are approximate.", "A shell's centre is the mean energy of the middle 80% of its filled states, over all its element's atoms, and its marks are the means around their 10% and 90% points. Its count includes its share of the bonds, so a formally empty shell has one too.", "Energies are from the Fermi level, and states are counted down to −12 eV, or −17 for Cl 3p. A shell may have gaps between its marks, so its centre is a mean and needn't be a level. Weight in a distant band can pull a mark far out, and the centre too.", "The U lowers the filled states of the shell that it acts on and raises the empty ones, so these figures depend on its size.", "Densities of states are of both spins, and are converged to about 5%, except beside narrow peaks and in dips. Those at the Fermi level are averaged over about 0.1 eV, so beside a steep edge they take in its tail.", "The rest of the states lies in shells that aren't named, such as most elements' outer s, or in no orbital, as between the atoms. Most metals' empty p shells aren't projected on, so their neighbours' counts and shares take in part of that weight.", "The remaining notes are on the crystal's structure and ground state.", "r²SCAN+U can choose the wrong magnetic order, or give one to a crystal that really has none."], "caution": "The crystal's structure or ground state is in some doubt; see the notes after the results.", "structure": {"cell": {"a": 6.298, "c": 11.687}, "sites": [["Ag", "2b", 0, 0, 0], ["Mg", "2c", "1/3", "2/3", 0.25], ["Mn", "2d", "2/3", "1/3", 0.25], ["Cl", "12i", 0.0066, 0.3528, 0.6314]], "relaxed_in": "r²SCAN+U (U = 1.7 eV on Mn)", "starting_structure": "a calculated one from the Alexandria database"}, "values": {"filled_shells": {"Ag 4d": {"electrons_per_atom": 9.7, "centre_eV": -2.45, "lower_mark_eV": -4.0, "upper_mark_eV": -0.8}, "Mn 3d": {"electrons_per_atom": 5.1, "centre_eV": -3.62, "lower_mark_eV": -4.7, "upper_mark_eV": -1.2}, "Cl 3p": {"electrons_per_atom": 5.6, "centre_eV": -2.6, "lower_mark_eV": -4.5, "upper_mark_eV": -1.0}}, "states_at_the_fermi_level_per_eV_per_atom": 0.24, "mean_states_per_eV_per_atom_in_ranges_from_the_fermi_level": {"−1.5 to 0 eV": 0.77, "−0.3 to 0 eV": 0.29, "0 to 0.3 eV": 0.34, "0 to 1.5 eV": 0.074}, "shares_at_the_fermi_level_percent": {"Cl 3p": 61, "Mn 3d": 21, "Ag 4d": 16, "the rest": 2}, "states_at_the_fermi_level_per_eV_per_atom_of_its_element": {"Ag 4d": 0.35, "Mn 3d": 0.45, "Cl 3p": 0.22}}, "ground_state": {"method": "r²SCAN+U", "program": "our DFT code", "energy_above_hull_meV_per_atom": 23, "magnetic_order": "ferromagnetic"}, "notes_on_the_results": {"notes": ["Within 1.5 eV of the Fermi level the density of states, per eV and atom and averaged over about 0.1 eV, is highest (1.39) at −1.05 eV. Within 1.5 eV of the Fermi level it is lowest (0.000) at the upper end of that range.", "The remaining notes are on the crystal's structure and ground state.", "The Mn ions lie on a symmetry axis and, by a rough count from the net moment, may have their d level partly filled. Uniform strains that split it led to no clearly lower state, but no run started from a Jahn–Teller distortion that alternates from ion to ion. So r²SCAN+U could have missed a gap that needs such a distortion, or an order of the orbitals or charges.", "The electrons with a U may settle in several states, and this is the lowest that a search found in this cell.", "The crystal comes out as a metal with its U, which suits insulators: a U favours moments, and an order of charges or orbitals that would open a gap can be missed."]}, "run_times": {"this_property": ["Our DFT code, r²SCAN+U single point with density of states (18 atoms, 147 k-points, 864-point k-mesh for the density of states, spin-polarised): 94 s on 16 vCPUs (Intel Xeon)."]}}